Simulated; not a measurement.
{"formula": "Ba2Ge5Si3O18", "space_group": "P-6", "property": "lattice thermal conductivity", "of": {"temperature_K": 300}, "method": {"name": "harmonic phonons by finite displacements in r²SCAN", "program": "Our DFT code for the forces and phonopy 4.13 for the interpolation, with our own scripts for the force constants and sums", "known_error": "In our tests of r²SCAN, 11 of 136 crystals with a measured structure had an imaginary mode, and in 7 crystals whose lowest mode was at 20i to 73i cm⁻¹, VASP's lay within 9 cm⁻¹ of it."}, "notes": ["The remaining notes are on the crystal's structure and ground state.", "The gap in r²SCAN is typically 20 to 30% too narrow, by our tests."], "caution": "Some of these results are doubtful; see the notes after them.", "values": {"conductivity_W_per_m_K": null}, "structure": {"cell": {"a": 6.692, "c": 9.763}, "sites": [["Ba", "2g", 0, 0, 0.2532], ["Ge", "2h", "1/3", "2/3", 0.2579], ["Ge", "3j", 0.4496, 0.0247, 0], ["Si", "3k", 0.457, 0.4153, 0.5], ["O", "3j", 0.3845, 0.2518, 0], ["O", "3k", 0.4105, 0.1481, 0.5], ["O", "6l", 0.0987, 0.6666, 0.3628], ["O", "6l", 0.1152, 0.4237, 0.1487]], "relaxed_in": "r²SCAN", "starting_structure": "a calculated one from the Materials Project"}, "ground_state": {"method": "r²SCAN", "program": "our DFT code", "energy_above_hull_meV_per_atom": 12, "magnetic_order": "none"}, "notes_on_the_results": {"notes": ["No conductivity was calculated, since the Boltzmann equation needs every phonon to be real.", "There are imaginary modes at 1 of the 4 wavevectors that were calculated. The lowest calculated mode is 28i cm⁻¹ at M. It has 48% of its kinetic energy on Ba and 43% on O. O moves furthest. So the crystal would distort at 0 K, unless zero-point motion prevents it. Heat can make such a structure stable, which harmonic phonons can't show."]}, "run_times": {"this_property": ["Our DFT code, r²SCAN single point, 48 runs: from 22 s (28 atoms, 48 k-points) to 6.8 min (56 atoms, 24 k-points) on 4 vCPUs, summing to 63 min.", "Our DFT code, r²SCAN single point, 69 runs: from 8 s (28 atoms, 48 k-points) to 82 s (56 atoms, 24 k-points) on 16 vCPUs, summing to 26 min.", "Our DFT code, r²SCAN single point, 20 runs (56 atoms, 24 k-points): 3 to 4 s each on one H100 GPU, summing to 67 s.", "Our DFT code, r²SCAN DFPT permittivity and Born charges with their ground state (28 atoms, 48 k-points, further k-points of its own for the field's response): 24 s on 16 vCPUs (AMD EPYC).", "phonopy, phonon spectrum and thermal properties from given force constants (28 atoms): 8 s on 4 vCPUs (AMD EPYC).", "phonopy, phonon density of states from given force constants (28 atoms): 5 s on 4 vCPUs (AMD EPYC).", "Together these used 11 vCPU-hours and 67 s of an H100."]}}